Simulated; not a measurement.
{"material": "A free film of polar orthorhombic (Pca2₁) ZrO2 with (101) faces, 8 layers of cations thick, at its crystal's own lattice, bare", "series": ["A free film of ZrO2, about 1.5 nm thick, at its crystal's own lattice, bare. What changes is the phase and its face.", "A free film of a compound in the phase polar orthorhombic (Pca2₁) with (101) faces, 8 layers of cations thick, at its crystal's own lattice, bare. What changes is the compound.", "A free film of ZrO2 with faces that come from the fluorite cube's {110}, 8 layers of cations thick, at its crystal's own lattice, bare. What changes is the phase and its face.", "A free film of polar orthorhombic (Pca2₁) ZrO2 with (101) faces, at its crystal's own lattice, bare. What changes is the thickness.", "A free film of polar orthorhombic (Pca2₁) ZrO2 with (101) faces, 8 layers of cations thick, bare. What changes is the strain.", "A free film of polar orthorhombic (Pca2₁) ZrO2 with (101) faces, 8 layers of cations thick, at its crystal's own lattice. What changes is what cancels the polarisation's bound charge.", "A free film of polar orthorhombic (Pca2₁) ZrO2 with (101) faces, 8 layers of cations thick, at its crystal's own lattice, with both faces ended alike. What changes is the ending."], "method": "Plane-wave PAW DFT in VASP 6.6.1, with static nuclei and a 600 eV cutoff, on a neutral periodic film of Zr16O32 with 14 Å of vacuum and a dipole correction. It was cut from the crystal's r²SCAN+rVV10 structure (indexed on a cell of 5.273, 5.062 and 5.085 Å at 90.0°, 90.0° and 90.0°), with a face of 5.062 × 7.325 Å at 90.0°. Energies are on a 2×1 k-mesh that is shifted off Γ. Levels are on a 2×2 one with Γ, which can miss a band's edge, and so are HSE06's energies, as differences from r²SCAN+rVV10's. One-shot HSE06 is HSE06's energy and levels on r²SCAN+rVV10's orbitals, without self-consistency. There is no vibrational energy, substrate or electrode. The learned potential PET-MAD, with an electrostatic term of ours, relaxed 478 arrangements of a face on 1 cut between the layers of cations, with the inside held, and then 29 whole films. It also relaxed 25 starts made from the forms that like films take at another thickness or strain, in a smaller cell or in a like compound. With steps from PET-MAD, r²SCAN+rVV10 relaxed 5 structures, and this is the lowest that keeps the phase. The others ended -1.10, -1.10, -1.10 and -1.10 eV from it. One that only DFT keeps may have little or no barrier against leaving its phase. No larger cell was searched, and no other phase unless this film or a like one fell into it. Every atom was free, with no symmetry. The other functionals' values are single points on that structure and on its crystal's. By our own marks, a film keeps its phase if at most a twentieth of its middle layers' bonds break, as few are new, and as vectors they lie within 0.35 Å of the crystal's on average. A bond that moves by over 1.2 Å counts as broken.", "known_errors": ["r²SCAN+rVV10's bare surface energies, as means over Wulff shapes, against 17 measured on oxides, nearly all by calorimetry on powders: 28% off on average (our mark is 25%), and 7 are too large in size; the changes between them are 79% off (mark 50%), and 37 of 49 go the right way. This missed our marks. The measurements disagree too: monoclinic ZrO2 has 3.45 J/m² by its heat of solution (Radha et al., 2009), and 1.93 by that of adsorbing water (Drazin and Castro, 2015).", "r²SCAN+rVV10's shifts of the outer atoms, against 18 from diffraction on TiO2, Al2O3, MgO and ZnO: 64% off on average (our mark is 40%), and 12 are too large in size; 16 of 18 have the right sign. This missed our marks.", "The crystals' ionisation energies in HSE06, one-shot or self-consistent, against 9 from photoemission on oxides and GaN: 7% off on average (our mark is 10%), and 3 are too large in size; the changes between them are 71% off (mark 50%), and 24 of 27 go the right way. This missed our marks.", "A search with twice the effort, from another seed, found a lower form, by over 0.02 J/m², in 0 of 40 bare films that keep their phase. The largest gain was 0.00 J/m², or 0% of their mean surface energy.", "The records give the forms so found, but a film with no such start may have missed as much.", "In PBEsol, Quantum ESPRESSO's energies for each area differ from VASP's by 1.1% on average, in 82 of our bare films.", "On average over the 319 of our bare ZrO2 films that had both, one-shot HSE06 differs from self-consistent HSE06 by 0.2% in the energy for each area, +0.05 eV (+0.6%) in the ionisation energy and +0.12 eV (+2.4%) in the gap."], "doubts": ["Some of these results are doubtful; see the notes after them."], "thickness_at_the_crystal's_density_nm": 1.46, "r²SCAN+rVV10_phase": "Of the 81 bonds that its middle has as cut, it has broken 2, and it has made 1 new. As vectors they lie 0.29 Å from the crystal's. The coordination there is 6.5. So it keeps its phase. It is only metastable, as another film that was found lies 1.10 eV a cell (69 meV per cation) lower in r²SCAN+rVV10, at the same lattice. Of the 81 bonds that that one's middle has as cut, it has broken 19, and it has made 8 new. As vectors they lie 0.72 Å from the crystal's. The coordination there is 6.8. So it has left its phase, as it was cut. Of the compound's crystals that we calculated, each turned and strained to fit, the nearest to its middle is polar orthorhombic (Pca2₁), with the atoms a root-mean-square 0.08 Å off, and the next is non-polar orthorhombic (Pbcn), at 0.37 Å. So it may be the same phase turned or shifted.", "energies": {"about": "The film's energy over that of its crystal, for the area of its two faces, so it's their mean.", "excess_energy_J_per_m2": {"r²SCAN+rVV10": 2.143, "r²SCAN": 1.901, "PBEsol": 1.784, "LDA": 2.023, "one-shot HSE06": 1.78, "HSE06": 1.778, "spread_as_percent_of_the_main_value": 17}, "the_compound's_usual_phase": "monoclinic (P2₁/c)", "the_film's_energy_over_that_phase's_crystal_meV_per_cation": {"r²SCAN+rVV10": 654.8, "r²SCAN": 600.0, "PBEsol": 568.3, "LDA": 625.3, "one-shot HSE06": 577.4, "HSE06": 577.1}, "its_own_crystal's_part_of_that_meV_per_cation": {"r²SCAN+rVV10": 34.8, "r²SCAN": 50.0, "PBEsol": 52.3, "LDA": 40.1, "one-shot HSE06": 62.4, "HSE06": 62.7}}, "r²SCAN+rVV10_stress": {"about": "The film's stress beyond its crystal's, as the mean of its two faces. It's positive where a face would shrink, and x is along the cell's first axis.", "excess_stress_N_per_m": {"xx": -2.91, "yy": 1.81, "xy": -0.02}}, "r²SCAN+rVV10_polarisation": {"the_crystal's_bound_charge_by_formal_charges": "0.91 e on each face of the cell (39 μC/cm²), positive on the bottom", "cations'_mean_shift_against_the_anions_along_x_y_and_the_normal_A": {"in_the_crystal": [0.0, -0.201, -0.208], "in_the_film's_middle": [-0.014, -0.192, -0.056]}, "about_that_shift": "The film's is the crystal's, plus the mean change in each middle cation's offset from the centre of the 8 anions that are its nearest in the unstrained crystal.", "that_shift_in_the_middle_along_the_crystal's_as_percent_of_it": 60}, "levels_eV": {"the_top's_vacuum_over_the_bottom's": {"r²SCAN+rVV10": 1.68, "r²SCAN": 1.67, "PBEsol": 1.52, "LDA": 1.53, "HSE06": 1.83}, "about_the_edges": "Against the vacuum beside each face. The film's own edges are its last filled and first empty levels, wherever in the film they lie. The crystal's edges are those of the bulk, placed by the mean potential at the middle layers' cations, so they leave out surface states and confinement.", "the_film's_own_edges": {"r²SCAN+rVV10": {"top": {"ionisation_energy": 6.62, "electron_affinity": 3.97}, "bottom": {"ionisation_energy": 4.94, "electron_affinity": 2.29}, "gap": 2.65}, "one-shot HSE06": {"top": {"ionisation_energy": 7.38, "electron_affinity": 3.54}, "bottom": {"ionisation_energy": 5.7, "electron_affinity": 1.86}, "gap": 3.84}, "HSE06": {"top": {"ionisation_energy": 7.33, "electron_affinity": 3.73}, "bottom": {"ionisation_energy": 5.5, "electron_affinity": 1.89}, "gap": 3.6}}, "the_crystal's_edges": {"r²SCAN+rVV10": {"top": {"ionisation_energy": 7.62, "electron_affinity": 3.24}, "bottom": {"ionisation_energy": 5.95, "electron_affinity": 1.56}, "gap": 4.38}, "one-shot HSE06": {"top": {"ionisation_energy": 8.37, "electron_affinity": 2.77}, "bottom": {"ionisation_energy": 6.69, "electron_affinity": 1.09}, "gap": 5.6}, "HSE06": {"top": {"ionisation_energy": 8.41, "electron_affinity": 2.9}, "bottom": {"ionisation_energy": 6.57, "electron_affinity": 1.07}, "gap": 5.5}}}, "r²SCAN+rVV10_structure": {"about": "Coordinations are Hoppe's effective ones, with their weighted bond lengths. An anion's charge is Bader's, with its hydrogens'. A face's anions are those down to 1.2 Å under its outer layer of cations.", "space_group_within_0.05_A": "P1", "its_cut_leaves_two_like_faces": false, "the_crystal": {"coordination": 6.8, "bond_A": 2.148, "bader_charge_e": 2.68, "anions": ["4 O on 3 cations at 2.12 Å, -1.33 e", "4 O on 4 cations at 2.19 Å, -1.35 e"]}, "layers_of_cations_from_the_top": {"coordination": [4.8, 6.0, 6.5, 6.5, 6.5, 6.4, 6.1, 4.6], "bond_A": [2.071, 2.115, 2.144, 2.135, 2.129, 2.131, 2.131, 2.038], "bader_charge_e": [2.6, 2.66, 2.69, 2.68, 2.68, 2.67, 2.64, 2.57]}, "spacings_between_them_A": [1.608, 1.941, 1.889, 1.796, 1.773, 2.013, 1.402], "their_changes_from_the_crystal's_percent": [-12.2, 6.1, 3.2, -1.9, -3.1, 10.0, -23.4], "each_face's_anions_and_any_foreign_ones_inside": {"top": ["2 O on 2 cations at 2.00 Å, -1.24 e", "3 O on 3 cations at 2.15 Å, -1.31 e"], "bottom": ["2 O on 2 cations at 2.02 Å, -1.28 e", "2 O on 3 cations at 2.15 Å, -1.32 e"]}, "cell_A": [[5.062, 0.0, 0.0], [0.0, 7.325, 0.0], [0.0, 0.0, 27.9]], "fractional_positions": {"O": "0.8570 0.9808 0.7486; 0.5179 0.4610 0.7250; 0.0086 0.5822 0.7195; 0.4272 0.0052 0.7098; 0.0091 0.2252 0.6731; 0.4430 0.7251 0.6537; 0.9139 0.8456 0.6516; 0.4948 0.2603 0.6470; 0.9424 0.4975 0.6124; 0.5188 0.9863 0.5886; 0.0378 0.0952 0.5800; 0.4792 0.5184 0.5775; 0.0520 0.7490 0.5428; 0.4723 0.2463 0.5227; 0.9405 0.3680 0.5174; 0.5368 0.7752 0.5151; 0.9676 0.0099 0.4727; 0.5359 0.5060 0.4552; 0.4754 0.0270 0.4527; 0.0684 0.6365 0.4456; 0.0765 0.2912 0.4208; 0.4795 0.7575 0.3906; 0.5587 0.2693 0.3853; 0.9076 0.9183 0.3798; 0.0354 0.6113 0.3347; 0.0911 0.2401 0.3281; 0.4394 0.0032 0.3279; 0.5173 0.5130 0.3230; 0.8353 0.9777 0.2777; 0.8617 0.4130 0.2564; 0.3222 0.7584 0.2523; 0.4011 0.2499 0.2514", "Zr": "0.6952 0.2105 0.7160; 0.7191 0.7647 0.7146; 0.2348 0.4856 0.6689; 0.2476 0.0048 0.6465; 0.7299 0.7338 0.5902; 0.7322 0.2771 0.5860; 0.2669 0.9937 0.5251; 0.2673 0.5263 0.5158; 0.7339 0.2538 0.4609; 0.7387 0.7837 0.4511; 0.2408 0.0567 0.3942; 0.2851 0.5024 0.3908; 0.7084 0.7736 0.3284; 0.7060 0.2528 0.3123; 0.2101 0.4977 0.2713; 0.2190 0.0165 0.2688"}}, "notes_on_the_results": {"doubts": ["By formal charges, the crystal's polarisation and any moved ions leave over 11 μC/cm² on each face. So its energy and stress include those of the field and the changed polarisation throughout it, and aren't its faces' own.", "Any faces with which it leaves its phase are passed over, so its faces needn't be those that it has at other thicknesses.", "No barrier towards the lower film was calculated, so this one may only rest on a shoulder on the way there."]}, "run_times": ["a crystal's r²SCAN+rVV10 relaxation in VASP, with steps from PET-MAD, 10 runs (12 to 24 atoms): 274 to 1,537 s each on 16 vCPUs (AMD EPYC, Intel Xeon).", "a search of the faces with the learned potential PET-MAD, 2 runs (48 atoms): 233 to 697 s each on 16 vCPUs (Intel Xeon).", "a film's r²SCAN+rVV10 relaxation in VASP, with steps from PET-MAD, 9 runs (48 atoms): 327 to 2,246 s each on 16 vCPUs (AMD EPYC, Intel Xeon).", "relaxations with the learned potential PET-MAD, 4 runs (48 atoms): 41 to 98 s each on 8 vCPUs (Intel Xeon).", "a film's single points in VASP, in r²SCAN+rVV10, r²SCAN, PBEsol and the LDA, with Bader's charges by critic2 (48 atoms): 730 s on 16 vCPUs (AMD EPYC).", "a film's one-shot HSE06 single point in VASP, after one in r²SCAN+rVV10 (48 atoms): 880 s on 16 vCPUs (AMD EPYC).", "a film's HSE06 single point in VASP, after one in r²SCAN+rVV10 (48 atoms): 4,817 s on 32 vCPUs (Intel Xeon).", "a crystal's single points in VASP, in r²SCAN+rVV10, r²SCAN, PBEsol and the LDA, with Bader's charges by critic2 (12 atoms): 180 s on 8 vCPUs (AMD EPYC).", "a crystal's one-shot HSE06 single point in VASP, after one in r²SCAN+rVV10, 3 runs (12 atoms): 143 to 197 s each on 8 vCPUs (AMD EPYC, Intel Xeon).", "a crystal's HSE06 single point in VASP, after one in r²SCAN+rVV10, 3 runs (12 atoms): 1,148 to 1,358 s each on 32 vCPUs (AMD EPYC).", "a crystal's single points in VASP, in r²SCAN+rVV10, r²SCAN, PBEsol and the LDA, with Bader's charges by critic2, 2 runs (12 atoms): 179 to 240 s each on 16 vCPUs (AMD EPYC).", "a crystal's r²SCAN+rVV10 relaxation in VASP, with steps from PET-MAD, 2 runs (12 atoms): 330 to 446 s each on 8 vCPUs (Intel Xeon)."]}